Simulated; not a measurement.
{"formula": "YMg10Ag2", "space_group": "Fmmm", "property": "orbital make-up of the electronic states", "method": {"name": "r²SCAN, with Löwdin's projections of the states", "program": "our DFT code", "known_error": "In our tests on 61 crystals, our DFT code and VASP agreed within 0.05 eV on a centre and 1 point on a share nine times in ten, but another choice of orbitals often changes a share by 10 to 60% of itself, and typically moves a centre by 0.1 eV, or by 0.3 for an early metal's d and 0.7 for a metal's p."}, "notes": ["Our DFT code projects the states on free atoms' orbitals, made orthogonal by Löwdin's method, and our own script averages over energy, so counts and shares are approximate.", "A shell's centre is the mean energy of the middle 80% of its filled states, over all its element's atoms, and its marks are the means around their 10% and 90% points. Its count includes its share of the bonds, so a formally empty shell has one too.", "Energies are from the Fermi level, and states are counted down to −12 eV, or −17 for Y 4d. A shell may have gaps between its marks, so its centre is a mean and needn't be a level. Weight in a distant band can pull a mark far out, and the centre too.", "Densities of states are of both spins, and are converged to about 5%, except beside narrow peaks and in dips. Those at the Fermi level are averaged over about 0.1 eV, so beside a steep edge they take in its tail.", "The d shell of Y is wide enough to take in part of the neighbours' states, so its weight in the filled states and at the Fermi level can be too high."], "caution": "Some of these results are doubtful; see the notes after them.", "values": {"filled_shells": {"Y 4d": {"electrons_per_atom": 2.7, "centre_eV": -1.1, "lower_mark_eV": -3.6, "upper_mark_eV": -0.1}, "Ag 4d": {"electrons_per_atom": 9.9, "centre_eV": -5.29, "lower_mark_eV": -5.9, "upper_mark_eV": -4.5}}, "states_at_the_fermi_level_per_eV_per_atom": 0.5, "mean_states_per_eV_per_atom_in_ranges_from_the_fermi_level": {"−1.5 to 0 eV": 0.46, "−0.3 to 0 eV": 0.55, "0 to 0.3 eV": 0.38, "0 to 1.5 eV": 0.35}, "shares_at_the_fermi_level_percent": {"Y 4d": 31, "Ag 4d": 1, "the rest": 68}, "states_at_the_fermi_level_per_eV_per_atom_of_its_element": {"Y 4d": 2.02, "Ag 4d": 0.037}}, "structure": {"cell": {"a": 5.731, "b": 14.164, "c": 14.131}, "sites": [["Y", "4a", 0, 0, 0], ["Mg", "8d", 0.25, 0, 0.25], ["Mg", "16m", 0, 0.11, 0.3975], ["Mg", "16m", 0, 0.1793, 0.1667], ["Ag", "8e", 0.25, 0.25, 0]], "relaxed_in": "r²SCAN", "starting_structure": "a calculated one from the Alexandria database"}, "ground_state": {"method": "r²SCAN", "program": "our DFT code", "energy_above_hull_meV_per_atom": 19, "magnetic_order": "none"}, "notes_on_the_results": {"notes": ["Within 1.5 eV of the Fermi level the density of states, per eV and atom and averaged over about 0.1 eV, is highest (0.56) at −0.20 eV. It stays above half of that from −2.98 to +1.13 eV, which reaches beyond those 1.5 eV. Within 1.5 eV of the Fermi level it is lowest (0.28) at +1.15 eV.", "The rest of the states lies in shells that aren't named, such as most elements' outer s, or in no orbital, as between the atoms. At the Fermi level it is so large that the named shells are a poor description. Most metals' empty p shells aren't projected on, so their neighbours' counts and shares take in part of that weight."]}, "run_times": {"this_property": ["Our DFT code, r²SCAN single point with density of states (13 atoms, 7×7×7 k-mesh, 13×13×13 k-mesh for the density of states): 44 s on 16 vCPUs (AMD EPYC)."]}}